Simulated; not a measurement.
{"formula": "Cr2FeIr3", "space_group": "Cmmm", "property": "altermagnetism and spin splitting", "method": {"name": "r²SCAN", "program": "dft", "known_error": "Its classing of a given order agreed with a second analysis for all 137 antiferromagnets in our tests, so it is as sure as the calculated order and structure."}, "notes": ["In the calculated order, spins are opposed in all of the Cr–Cr pairs at 2.70 Å and in all of the Cr–Fe pairs at 2.71 Å. The real crystal's pattern can be another.", "The values leave out spin–orbit coupling.", "The remaining notes are on the crystal's structure and ground state.", "r²SCAN can give a metal moments that are too large, or that the real one lacks, and can choose the wrong order.", "r²SCAN's large moments on Cr made several metals' volumes over 5% too large in our tests."], "structure": {"cell": {"a": 3.833, "b": 11.495, "c": 3.653}, "sites": [["Cr", "4i", 0, 0.3329, 0], ["Fe", "2a", 0, 0, 0], ["Ir", "2c", 0.5, 0, 0.5], ["Ir", "4j", 0, 0.1645, 0.5]], "relaxed_in": "r²SCAN", "starting_structure": "a calculated one from the Alexandria database"}, "values": {"is_altermagnet": false, "largest_spin_moment_within_a_sphere_μB": 3.0}, "ground_state": {"method": "r²SCAN", "program": "dft", "energy_above_hull_meV_per_atom": 0, "magnetic_order": "antiferromagnetic"}, "notes_on_the_results": {"notes": ["It isn't an altermagnet, since a translation takes one spin's atoms to the other's, which makes the two spins' bands the same at every k-point. None of the orders that were searched is one."]}}